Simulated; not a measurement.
{"formula": "RbIn2UBr8", "space_group": "P2/m", "property": "magnetic ground state among collinear orders", "method": {"name": "r²SCAN+rVV10", "program": "dft", "known_error": "On compounds of Ce, Yb and the actinides in our tests, it told rightly whether a magnet has a net moment or is an antiferromagnet in 29 of 41, and gave moments to 30 of 43 that have no magnetic order. Its competing phases and elements may have used any of our builds. Put on one zero, their energies agreed within 0.13 meV per atom in nine of ten, but about one magnetic run in fifty ended in another state."}, "notes": ["The moments are spins alone, and a site's is that within a sphere whose radius is about 0.4 of its atom's shortest bond.", "A label such as Br2 counts that element's sites, in the structure's order.", "The values with spin–orbit coupling rest on a further run, with no atom moved and the spins started along c. All the others leave it out. A small change in an actinide's spin doesn't show that the coupling matters little.", "A partly filled 5f shell has several states in r²SCAN, and a calculation can end in one that is up to 0.1 eV per atom above the lowest, with another gap and another ranking of the magnetic orders.", "The moments on uranium are the spins alone, without the orbital moment, which opposes the spin and is usually as large or larger. The real moments on uranium, and their order, may be quite different, or they may vanish.", "The fillings of the 5f orbitals in these states weren't compared, so some of the difference between them may not be a coupling of the spins.", "r²SCAN+rVV10 can give a metal moments that are too large, or that the real one lacks, and can choose the wrong order."], "caution": "Some of these results are doubtful; see the notes after them.", "values": {"magnetic_order": "antiferromagnetic", "kind_of_order_is_decided_in_this_method": true, "net_moment_μB_per_formula_unit": 0.0, "site_moments_μB": {"U": [2.02, -2.02], "Br2": [0.03, -0.03]}, "with_spin_orbit": {"sizes_of_spin_moments_μB": {"U": 1.86}}, "without_it_on_the_same_k_points": {"sizes_of_spin_moments_μB": {"U": 2.02}}, "list_of_orders": [{"order": "spins opposed in none of the U–U pairs at 6.70 Å, all at 7.17 Å and all at 9.33 Å", "energy_meV_per_magnetic_atom": -79}, {"order": "the ground state's order (spins opposed in none of the U–U pairs at 6.70 Å, all at 7.17 Å and none at 9.33 Å)", "energy_meV_per_magnetic_atom": -78}, {"order": "spins opposed in all of the U–U pairs at 6.70 Å, none at 7.17 Å and none at 9.33 Å", "energy_meV_per_magnetic_atom": -73}, {"order": "spins opposed in all of the U–U pairs at 6.70 Å, none at 7.17 Å and all at 9.33 Å", "energy_meV_per_magnetic_atom": -70}, {"order": "parallel spins", "energy_meV_per_magnetic_atom": 0}]}, "structure": {"cell": {"a": 6.76, "b": 9.289, "c": 7.086, "beta": 90.86}, "sites": [["Rb", "1a", 0, 0, 0], ["In", "2l", 0.5, 0.2426, 0.5], ["U", "1b", 0, 0.5, 0], ["Br", "2m", 0.2714, 0, 0.6168], ["Br", "2n", 0.2259, 0.5, 0.6741], ["Br", "4o", 0.2575, 0.2889, 0.1398]], "relaxed_in": "r²SCAN+rVV10", "starting_structure": "a calculated one from the Alexandria database"}, "ground_state": {"method": "r²SCAN+rVV10", "program": "dft", "energy_above_hull_meV_per_atom": 144}, "notes_on_the_results": {"notes": ["By their coarse meshes of k-points, the list's energies can be several meV off.", "The crystal's strongest bonds, judged by their lengths, formed layers before its relaxation, and now form a three-dimensional network.", "Spins are parallel out to 6.76 Å, and opposed in all of the U–U pairs at 7.09 Å and in none at 9.29 Å. The spins form alternating (001) layers, 7.1 Å apart. With its spins parallel, the net moment is 2.95 μB per formula unit, which counts the spin outside the spheres too.", "This is the lowest state found from 13 collinear starts. The list's distances and energies, per U, are from rougher runs with fewer k-points, on the structure relaxed from parallel spins. With the two compared states relaxed and with the full k-points, this state lies 42 meV per U below parallel spins. The order that is lowest in the list has no final run to set against this one, so the pattern of the opposed spins is in doubt. The list leaves out further states, from −32 up.", "r²SCAN puts the filled 5f levels of uranium too high and the empty ones too low, which can close a gap. Such salts are usually insulators, so the real crystal may well have a gap."]}}